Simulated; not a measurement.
{"material": "amorphous Ge₃₀As₁₁Se₅₂S₇", "family": "selector and phase-change alloys", "design": {"base": "Se", "second": "As", "second_percent": 11, "third": "S", "third_percent": 7, "fourth": "Ge", "fourth_percent": 30}, "nominal_atomic_percent": {"As": 11.0, "Ge": 30.0, "S": 7.0, "Se": 52.0}, "method": "One cell of this glass, which learned potentials quenched from the melt and DFT then relaxed. One cell's values scatter about the glass's. The melts were cooled under a load, which was chosen to bring six trial glasses near their measured densities. So fast a quench leaves more disorder than a real glass has, and the composition may really crystallise or unmix. VASP then calculated the cells in r²SCAN+rVV10 at one k-point, without spin. A cell counts as relaxed if no force is over 0.15 eV/Å. A learned potential proposes how the ions follow a strain or a field, and directions in which it slides are pinned. That can leave one cell's modulus a fifth too high. The moduli are Voigt's averages, an upper bound. Neighbours are counted within 0.4 Å of the sum of their covalent radii but not across four-membered rings, and their means are over the atoms. The mean bond length averages each kind of bond's median. The formation energy is from the elements' crystals and molecules, whose runs had their own cutoff and k-meshes, with no correction. The electrons' responses are plain r²SCAN's. The spectrum is of independent electrons on a finer mesh, with the empty bands raised by HSE06's shift. Tauc's line is fitted where α is 100,000 to 400,000 per cm. The index is at 1550 nm, from that spectrum alone. The index leaves out the defects' absorption, below the Tauc gap or under 0.25 eV in r²SCAN. A nearly gapless cell's index can be a fifth from the others'.", "check_against_measurements": {"summary": "Against measurements on chalcogenide films and glasses, this method's mean error, and its root-mean-square error in a change, were: density 3% low and 4% (32 cases, and 1 with no value); Young's modulus 14% low and 20% (32 cases); index 7% high and 11% (18 cases); dielectric constant κ 4% high and 24% (8 cases, and 2 with no value); Tauc gap 22% low and 29% (27 cases). Over amorphous materials of all sorts, they were 1% high and 2% for 50 bond lengths, and 1% high and 13% for 53 coordination numbers. Between like materials the Tauc gap did no better than predicting no change. There were too few cases to judge dielectric constant κ. No formation energy or thermal conductivity was compared.", "properties": {"density": {"bar": "met", "least_change_taken_as_resolved": "10%"}, "Young's modulus": {"bar": "missed, with an error in a change of 20%, against a bar of 13% and 44% for predicting no change", "least_change_taken_as_resolved": "22%"}, "refractive index": {"bar": "missed, with an error in a change of 11%, against a bar of 3.5% and 22% for predicting no change", "least_change_taken_as_resolved": "13%"}, "mean bond length": {"bar": "missed, with an error in a change of 2.7% among films, against a bar of 2% and 22% for predicting no change", "least_change_taken_as_resolved": "4%"}, "mean coordination number": {"bar": "missed, with an error in a change of 13% (15% among films), against a bar of 10% and 69% for predicting no change", "least_change_taken_as_resolved": "17%"}}, "failed": {"Tauc gap, between like materials": "an error in a change of 29%, against a bar of 9% and 24% for predicting no change"}}, "atoms_in_the_cell": {"As": 10, "Ge": 30, "S": 7, "Se": 51}, "density_g_per_cm3": 4.192, "youngs_modulus_gpa": 17.063, "mean_coordination": 2.673, "mean_bond_length_angstrom": 2.387, "formation_energy_ev_per_atom": -0.164, "bulk_modulus_gpa": 12.791, "shear_modulus_gpa": 6.677, "failures": [], "structure_from_the_learned_potential": {"cubic_cell_side_angstrom": 14.111, "positions_angstrom": {"As": [[5.141, 10.095, 11.428], [8.822, 5.722, 0.886], [12.376, 5.639, 9.782], [4.274, 4.537, 2.955], [1.582, 10.186, 2.002], [4.817, 9.282, 13.806], [5.031, 5.666, 6.239], [9.292, 5.15, 7.239], [6.036, 12.847, 5.151], [13.099, 0.698, 13.645]], "Ge": [[10.919, 11.822, 4.182], [9.46, 6.436, 12.667], [3.045, 8.402, 4.733], [11.934, 5.912, 12.159], [5.718, 12.551, 13.83], [10.585, 6.951, 6.068], [2.761, 3.511, 9.602], [6.001, 0.516, 6.855], [8.483, 0.487, 13.497], [6.843, 8.329, 11.096], [2.521, 5.242, 6.063], [9.578, 13.672, 10.846], [2.826, 10.701, 14.027], [5.105, 6.516, 8.581], [2.663, 1.335, 5.467], [6.544, 4.643, 0.732], [13.079, 7.998, 2.87], [13.049, 0.722, 11.134], [10.409, 1.212, 2.477], [6.511, 4.77, 11.389], [9.864, 3.001, 4.935], [8.901, 12.813, 7.318], [1.095, 2.29, 2.641], [9.794, 8.627, 2.476], [3.934, 9.615, 7.81], [12.359, 9.314, 6.497], [14.006, 11.54, 11.983], [0.681, 3.563, 12.38], [3.278, 12.947, 7.813], [12.398, 8.983, 10.016]], "S": [[3.559, 9.742, 3.039], [5.405, 4.391, 9.462], [7.861, 0.921, 11.396], [5.856, 6.674, 12.274], [2.016, 9.194, 6.483], [10.899, 12.72, 6.245], [6.779, 0.108, 0.744]], "Se": [[10.518, 6.678, 3.7], [13.824, 12.578, 14.093], [1.547, 9.887, 12.148], [8.038, 4.478, 5.279], [5.305, 7.727, 5.121], [0.977, 8.032, 1.249], [11.009, 3.465, 6.979], [11.655, 13.294, 2.398], [8.916, 8.721, 12.192], [5.099, 13.967, 8.894], [12.957, 10.505, 4.469], [1.805, 6.486, 4.129], [13.385, 10.333, 8.356], [7.192, 7.679, 8.817], [4.822, 2.339, 5.897], [7.795, 7.75, 1.549], [6.332, 3.215, 2.589], [7.202, 11.345, 6.606], [0.351, 13.132, 10.301], [3.401, 13.009, 13.857], [8.878, 4.767, 11.04], [14.007, 2.748, 10.284], [6.207, 10.664, 1.014], [13.055, 4.551, 13.715], [8.816, 0.994, 4.2], [2.445, 4.901, 11.717], [2.693, 11.235, 9.246], [3.842, 12.123, 5.622], [11.078, 1.109, 9.903], [4.849, 6.203, 1.305], [12.958, 7.039, 6.407], [5.907, 3.209, 13.028], [11.621, 8.86, 1.052], [8.247, 1.004, 7.504], [3.498, 7.837, 9.608], [8.981, 10.656, 3.438], [10.033, 12.848, 13.024], [1.327, 3.294, 5.133], [2.483, 0.321, 3.394], [13.838, 7.267, 11.016], [10.002, 9.203, 6.61], [1.589, 5.281, 8.219], [11.577, 3.114, 3.292], [9.699, 2.22, 0.419], [6.477, 12.045, 11.659], [1.562, 0.409, 7.359], [10.723, 7.388, 9.455], [1.223, 1.598, 13.62], [11.885, 10.435, 11.793], [9.312, 11.803, 9.437], [2.7, 3.656, 1.427]]}}, "structure_relaxed_by_dft": {"cubic_cell_side_angstrom": 14.168, "positions_angstrom": {"As": [[5.067, 10.067, 11.489], [8.973, 5.691, 0.916], [12.451, 5.805, 9.781], [4.349, 4.501, 3.028], [1.512, 9.814, 1.921], [4.794, 9.223, 13.877], [5.057, 5.66, 6.353], [9.436, 5.308, 7.145], [5.915, 13.035, 5.085], [13.071, 0.742, 13.669]], "Ge": [[10.961, 11.942, 4.241], [9.487, 6.485, 12.732], [3.033, 8.366, 4.835], [11.939, 5.966, 12.167], [5.688, 12.502, 13.988], [10.834, 7.041, 6.023], [2.705, 3.49, 9.705], [5.942, 0.529, 6.907], [8.427, 0.442, 13.546], [6.835, 8.346, 11.197], [2.566, 5.177, 6.1], [9.514, 13.659, 10.866], [2.782, 10.623, 14.121], [5.098, 6.504, 8.703], [2.648, 1.312, 5.515], [6.668, 4.682, 0.816], [13.439, 8.171, 2.628], [13.051, 0.718, 11.154], [10.398, 1.224, 2.443], [6.571, 4.789, 11.481], [9.943, 3.113, 4.831], [8.866, 12.93, 7.296], [1.18, 2.25, 2.649], [10.079, 8.655, 2.421], [3.964, 9.588, 7.953], [12.421, 9.537, 6.503], [14.053, 11.674, 12.038], [0.61, 3.617, 12.447], [3.249, 12.908, 7.845], [12.436, 9.156, 10.027]], "S": [[3.466, 9.675, 3.076], [5.43, 4.373, 9.575], [7.837, 0.908, 11.44], [5.877, 6.672, 12.387], [2.023, 9.184, 6.587], [10.901, 12.84, 6.311], [6.743, 0.063, 0.784]], "Se": [[11.053, 6.787, 3.632], [13.801, 12.678, 14.157], [1.469, 9.938, 12.222], [8.199, 4.702, 5.132], [5.313, 7.694, 5.162], [1.195, 7.652, 1.003], [11.064, 3.529, 6.888], [11.624, 13.361, 2.384], [8.891, 8.783, 12.329], [5.084, 13.92, 8.925], [13.023, 10.74, 4.509], [1.849, 6.426, 4.18], [13.248, 10.659, 8.392], [7.184, 7.673, 8.913], [4.745, 2.395, 6.047], [8.005, 7.711, 1.72], [6.443, 3.221, 2.658], [7.304, 11.486, 6.301], [0.458, 13.281, 10.405], [3.339, 12.926, 0.043], [8.929, 4.838, 11.061], [13.942, 2.805, 10.352], [6.275, 10.551, 0.984], [13.076, 4.656, 13.781], [8.863, 1.071, 4.23], [2.341, 4.98, 11.742], [2.645, 11.225, 9.319], [3.839, 12.044, 5.675], [11.085, 0.938, 9.846], [4.979, 6.224, 1.445], [13.162, 7.28, 6.557], [6.037, 3.241, 13.163], [11.81, 8.865, 0.857], [8.193, 1.059, 7.5], [3.485, 7.814, 9.769], [9.142, 10.625, 3.397], [9.987, 12.865, 13.056], [1.301, 3.254, 5.132], [2.619, 0.3, 3.427], [13.863, 7.42, 11.063], [10.072, 9.246, 6.566], [1.622, 5.244, 8.255], [11.643, 3.121, 3.169], [9.653, 2.2, 0.387], [6.303, 12.107, 11.746], [1.535, 0.33, 7.37], [10.767, 7.55, 9.505], [1.161, 1.62, 13.634], [11.919, 10.616, 11.807], [9.026, 11.849, 9.42], [2.805, 3.633, 1.444]]}}, "run_times": ["melt and quench on a learned NEP in LAMMPS, and an anneal on PET-MAD-S 1.6, 6 runs (96 to 102 atoms): 746 to 1,309 s each on 4 vCPUs (AMD EPYC, Intel Xeon).", "r²SCAN+rVV10 relaxation in VASP, 6 runs (96 to 102 atoms): 587 to 2,368 s each on 16 vCPUs (AMD EPYC, Intel Xeon).", "r²SCAN response to a field in VASP, 4 runs (96 to 102 atoms): 1,325 to 2,549 s each on 16 vCPUs (AMD EPYC, Intel Xeon).", "r²SCAN+rVV10 force constants in VASP, 4 runs (96 to 102 atoms): 668 to 931 s each on 16 vCPUs (AMD EPYC, Intel Xeon).", "r²SCAN+rVV10 elastic constants in VASP, 6 runs (96 to 102 atoms): 798 to 1,647 s each on 16 vCPUs (AMD EPYC, Intel Xeon).", "HSE06 levels in VASP, 4 runs (96 to 102 atoms): 148 to 238 s each on 16 vCPUs (AMD EPYC, Intel Xeon).", "r²SCAN optical spectrum in VASP, 4 runs (96 to 102 atoms): 532 to 924 s each on 16 vCPUs (AMD EPYC, Intel Xeon)."]}